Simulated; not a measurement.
{"formula": "La6PtSe5", "space_group": "C2/m", "property": "Bader charges", "method": {"name": "r²SCAN+rVV10, with Bader's analysis of the density", "program": "our DFT code", "known_error": "In our tests on over 100 crystals, our DFT code's and VASP's mean charges of an element differed by 0.01 e in the median, and by about 0.3 e at most, in perchlorates, where our DFT code's match a calculation with all the electrons."}, "notes": ["A Bader charge is not an oxidation state: in a salt it's usually smaller, and in an alloy it also counts how the atoms share the space.", "Our own script averages the atoms' charges, and gives any maximum of the density on a bond between two like atoms of a non-metal or metalloid to those atoms.", "Electrons between the atoms, as in an electride, count as an atom's unless the density has a maximum there.", "The values leave out spin–orbit coupling."], "structure": {"cell": {"a": 7.48, "b": 12.893, "c": 7.454, "beta": 109.6}, "sites": [["La", "4i", 0.2442, 0, 0.7521], ["La", "8j", 0.2431, 0.1628, 0.2435], ["Pt", "2a", 0, 0, 0], ["Se", "2d", 0, 0.5, 0.5], ["Se", "4g", 0, 0.3343, 0], ["Se", "4h", 0, 0.1719, 0.5]], "relaxed_in": "r²SCAN+rVV10", "starting_structure": "a calculated one from the Alexandria database"}, "values": {"mean_charges_e": {"La": 1.58, "Pt": -2.11, "Se": -1.47}, "mean_basin_volumes_Å3": {"La": 23.1, "Pt": 36.4, "Se": 32.7}}, "ground_state": {"method": "r²SCAN+rVV10", "program": "our DFT code", "energy_above_hull_meV_per_atom": 3, "magnetic_order": "none"}, "run_times": {"this_property": ["Our DFT code, r²SCAN+rVV10 single point with Bader charges (12 atoms, 256 k-points): 27 s on 16 vCPUs (AMD EPYC)."]}}